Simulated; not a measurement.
{"formula": "C13H12Br2N2Zn", "space_group": "P-1", "property": "band gap", "method": {"name": "HSE06, without phonons or spin–orbit coupling, but for the values that name the coupling", "program": "dft", "known_error": ""}, "notes": ["Coordinates of k are in the reciprocal axes of the conventional cell."], "values": {"band_gap_eV": 2.5, "gap_type": "indirect", "valence_top_at": "zone-boundary point k = (0, 0.5, 0)", "conduction_bottom_at": "zone-boundary point k = (0.5, 0, 0)", "least_direct_gap_eV": 2.55, "least_direct_gap_at": "Γ", "band_gap_with_spin_orbit_eV": 2.5}, "structure": {"cell": {"a": 7.184, "b": 7.645, "c": 13.947, "alpha": 83.8, "beta": 88.67, "gamma": 63.84}, "sites": [["N", "2i", 0.1788, 0.1059, 0.3966], ["N", "2i", 0.2413, 0.0677, 0.2072], ["H", "2i", 0.04, 0.2746, 0.5072], ["H", "2i", 0.0861, 0.4696, 0.1055], ["H", "2i", 0.2314, 1.0077, 0.6368], ["H", "2i", 0.2589, 0.7237, 0.9553], ["H", "2i", 0.2464, 0.7615, 0.1301], ["H", "2i", 0.2541, -0.0125, 0.8365], ["H", "2i", 0.2451, 0.2886, 0.8908], ["H", "2i", 0.2478, 0.4734, 0.0095], ["H", "2i", 0.3574, 0.3525, 0.1241], ["H", "2i", 0.4395, 0.7723, 0.245], ["H", "2i", 0.4545, 0.3614, 0.5854], ["H", "2i", 0.4943, 0.6842, 0.5914], ["Zn", "2i", 0.0536, 0.3084, 0.2783], ["C", "2i", 0.1516, 0.1312, 0.4897], ["C", "2i", 0.2566, 0.8538, 0.9801], ["C", "2i", 0.2524, 0.8742, 0.0775], ["C", "2i", 0.2528, 0.0035, 0.9129], ["C", "2i", 0.2445, 0.046, 0.1081], ["C", "2i", 0.2383, 0.1993, 0.0409], ["C", "2i", 0.2445, 0.1734, 0.9434], ["C", "2i", 0.2329, 0.3823, 0.072], ["C", "2i", 0.2607, 0.9818, 0.5619], ["C", "2i", 0.3174, 0.9313, 0.3708], ["C", "2i", 0.3391, 0.9152, 0.268], ["C", "2i", 0.4051, 0.8016, 0.5361], ["C", "2i", 0.4341, 0.7755, 0.439], ["Br", "2i", 0.1094, 0.5793, 0.3105], ["Br", "2i", 0.2922, 0.6072, 0.765]], "relaxed_in": "r²SCAN+rVV10", "starting_structure": "a measured one from the Crystallography Open Database"}, "ground_state": {"method": "r²SCAN+rVV10", "program": "dft", "energy_above_hull_meV_per_atom": 185, "band_gap_eV": 1.87, "magnetic_order": "none"}, "notes_on_the_results": {"notes": ["Spin–orbit coupling doesn't change the gap in r²SCAN on this structure, and so is taken not to change HSE06's."]}, "run_times": {"this_property": ["HSE06 single point with band energies (60 atoms, 18 k-points, bands at 6 k-points): 33 s on 32 vCPUs (AMD EPYC).", "r²SCAN single point, 2 runs (60 atoms): 7 s (18 k-points) and 21 s (72 k-points) on 16 vCPUs.", "r²SCAN single point with band energies, 4 runs (60 atoms, 18 k-points): from 12 s (bands at 15 k-points) to 28 s (bands at 37 k-points) on 16 vCPUs, summing to 70 s.", "r²SCAN+SOC single point with band energies (60 atoms, 18 k-points, with a search for the band edges over many further k-points): 45 s on 16 vCPUs (Intel Xeon).", "Together these used 56 vCPU-minutes.", "Of these, the runs added for a study of the band edges with spin–orbit coupling (methods run: r²SCAN, r²SCAN+SOC) used 38 vCPU-minutes.", "A calculation may also rest on runs that weren't added for it."]}}